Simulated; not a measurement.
{"formula": "CuFeF6", "space_group": "R-3", "property": "lattice thermal conductivity", "of": {"temperature_K": 300}, "method": {"name": "the phonons' Boltzmann equation with three-phonon, four-phonon and isotope scattering but none by spins, and wave-like tunnelling between branches, on forces from r²SCAN+U", "program": "The DFT code, phono3py 4.13 and FourPhonon 1.3, with our own scripts for the force constants", "known_error": "In our test of r²SCAN near 300 K on 44 crystals that are bonded in three dimensions, it lay typically 13% above single crystals' measured values and 50% above polycrystals', and one in ten was off by a factor of 2. None of those was a metal or a magnet, or held hydrogen."}, "notes": ["The crystal is taken as perfectly ordered, and any mixing of its elements on one kind of site, as in a solid solution, would usually lower the conductivity, and greatly if their masses differ widely.", "The conductivity is a mean over directions, for the perfect lattice as it is at 0 K, whether or not that survives to this temperature.", "The force constants were fitted to the forces in 170 randomly displaced supercells, with Born charges found by perturbation theory with PBEsol+U, on the crystal as relaxed in that, with a U of 7 eV on Cu and 3.5 eV on Fe.", "The forces are those of the ferrimagnetic state that was calculated, at 0 K. Heat that the spins carry is left out, and so is their scattering of phonons. That scattering would lower the lattice's part, above all where the spins are disordered. In our test at 300 K, MnF₂, MnO and MnTe, and NiO and Fe₂O₃ with a U, came out at 0.7 to 1.4 times their measured conductivities, but Cr₂O₃ at 3.4 times.", "The strongest bonds set the cubic forces' share, which says little of a loosely held atom.", "The carriers' medians are weighted by the heat that each mode carries, and that of the free path needn't be the product of the other two. These medians follow whichever modes still carry the heat, so more scattering can raise them.", "Branches are counted from the lowest at each wavevector.", "The phonons' mesh has 1,089 wavevectors, and a listed mode's share of the heat is that of all its equivalent wavevectors together. The modes nearest Γ also stand for the longer waves that the mesh misses, so their shares, and those of the lowest frequencies, depend on the mesh.", "Tunnelling between branches is in the conductivity, and is left out of the shares of the heat and of the medians.", "The heat capacity and the diffusivity too are the vibrations' alone.", "Wavevectors q are in the reciprocal axes of the conventional cell.", "The remaining notes are on the crystal's structure and ground state.", "r²SCAN+U can choose the wrong magnetic order, or give one to a crystal that really has none."], "caution": "The crystal's structure or ground state is in some doubt; see the notes after the results.", "values": {"conductivity_W_per_m_K": 9.6, "conductivity_by_axis_W_per_m_K": {"a": 8.2, "b": 8.2, "c": 12}, "isotopically_pure_conductivity_W_per_m_K": 9.6, "conductivity_in_100_nm_grains_W_per_m_K": 7.3, "conductivity_by_axis_within_one_100_nm_grain_W_per_m_K": {"a": 6.5, "b": 6.5, "c": 9.1}, "frequency_below_which_heat_is_carried_in_100_nm_grains_cm-1": {"50%": 97, "90%": 307}, "percent_of_heat_by_the_lowest_three_branches_in_100_nm_grains": 71, "lattice_thermal_diffusivity_mm2_per_s": 3.3, "isochoric_heat_capacity_MJ_per_m3_K": 2.87, "heat_carriers": {"median_free_path_nm": 18, "median_speed_km_per_s": 3.1, "median_lifetime_ps": 5.9, "percent_of_heat_capacity_that_carries_half_the_heat": 2.9}, "frequency_below_which_heat_is_carried_cm-1": {"50%": 84, "90%": 267}, "percent_of_heat_by_frequency_cm-1": {"0 to 50": 26, "50 to 100": 36, "100 to 150": 17, "150 to 200": 7, "200 to 250": 3, "250 to 300": 3, "300 to 350": 3, "over 350": 5}, "percent_of_heat_by_branch": {"1": 34, "2": 28, "3": 15, "4": 1, "5": 2, "6": 2, "7 to 24": 17}, "modes_that_carry_the_most_heat": [{"branch": 2, "at": "q = (1/11, 0, 0)", "equivalent_wavevectors": 6, "frequency_cm-1": 24, "speed_km_per_s": 3.9, "lifetime_ps": 52, "percent_of_heat": 3.4}, {"branch": 1, "at": "q = (1/11, 0, 0)", "equivalent_wavevectors": 6, "frequency_cm-1": 22, "speed_km_per_s": 4.1, "lifetime_ps": 44, "percent_of_heat": 3.1}, {"branch": 2, "at": "q = (0, 1/11, 1/3)", "equivalent_wavevectors": 6, "frequency_cm-1": 34, "speed_km_per_s": 3.8, "lifetime_ps": 43, "percent_of_heat": 2.8}, {"branch": 3, "at": "q = (1/11, 0, 0)", "equivalent_wavevectors": 6, "frequency_cm-1": 34, "speed_km_per_s": 5.6, "lifetime_ps": 17, "percent_of_heat": 2.2}, {"branch": 3, "at": "q = (0, 0, 1/3)", "equivalent_wavevectors": 2, "frequency_cm-1": 45, "speed_km_per_s": 5.3, "lifetime_ps": 27, "percent_of_heat": 1.5}, {"branch": 1, "at": "q = (0, 1/11, 1/3)", "equivalent_wavevectors": 6, "frequency_cm-1": 29, "speed_km_per_s": 2.9, "lifetime_ps": 36, "percent_of_heat": 1.3}, {"branch": 1, "at": "q = (1/11, 0, 1/3)", "equivalent_wavevectors": 6, "frequency_cm-1": 27, "speed_km_per_s": 2.5, "lifetime_ps": 47, "percent_of_heat": 1.3}, {"branch": 3, "at": "q = (1/11, 0, 1/3)", "equivalent_wavevectors": 6, "frequency_cm-1": 56, "speed_km_per_s": 4.9, "lifetime_ps": 9.9, "percent_of_heat": 1.1}], "heat_capacity_weighted_anharmonic_linewidth_percent_of_frequency": 1.8, "cubic_forces_at_classical_thermal_displacements_percent_of_harmonic": 19, "four_phonon_percent_of_heat_carrying_phonons_scattering": 8, "tunnelling_percent_of_conductivity": 4}, "structure": {"cell": {"a": 4.998, "c": 13.205}, "sites": [["Cu", "3a", 0, 0, 0], ["Fe", "3b", 0, 0, 0.5], ["F", "18f", 0.0036, 0.3873, 0.7494]], "relaxed_in": "r²SCAN+U (U = 2.5 eV on Fe)", "starting_structure": "a calculated one from the Alexandria database"}, "ground_state": {"method": "r²SCAN+U", "program": "dft", "energy_above_hull_meV_per_atom": 0, "magnetic_order": "ferrimagnetic"}, "notes_on_the_results": {"notes": ["The conductivity would be 9% higher without four-phonon scattering, and 2% lower in the relaxation-time approximation.", "Our own correction for the longest sound waves, which phono3py's mesh samples poorly, gives 8% of the conductivity.", "The grains' walls are taken to scatter every phonon. The conductivity in grains includes 0.38 W/(m K) of tunnelling, which was calculated again with the walls' scattering added to the modes' widths. The values by axis within one grain include tunnelling.", "Tunnelling isn't calculated again for the mean values without four-phonon scattering and with one isotope of each element, but is held at 0.38 W/(m K).", "By the fitted force constants, the lowest optical mode at Γ is 128 cm⁻¹, with 100% of its kinetic energy on F; and the lowest mode of the waves that double the cell, at q = (0, 1/2, 1), is 83 cm⁻¹, with 42% of its kinetic energy on F, 32% on Cu and 26% on Fe. A mode can be low because its atoms are heavy, so these shares needn't show which atom is held most loosely.", "A separate calculation of its harmonic spectrum, by frozen waves, found no imaginary mode at its own wavevectors.", "The remaining notes are on the crystal's structure and ground state.", "The crystal has moments on Cu, which has no U, and in our tests on such compounds the gap in r²SCAN+U was typically a third of HSE06's."]}, "run_times": {"this_property": ["Drawing of randomly displaced supercells: 2 s on 4 vCPUs (AMD EPYC).", "r²SCAN+U single point, 174 runs (spin-polarised): from 7 s (24 atoms, 24 k-points) to 56 s (40 atoms, 50 k-points) on 16 vCPUs, summing to 45 min.", "PBEsol+U single point, 3 runs (8 atoms, spin-polarised): from 5 s (98 k-points) to 13 s (8×8×8 k-mesh) on 4 vCPUs (AMD EPYC), summing to 28 s.", "PBEsol+U relaxation, 2 runs (8 atoms, spin-polarised): 11 s (98 k-points, 6 steps) and 11 s (6×6×6 k-mesh, 2 steps) on 4 vCPUs (AMD EPYC).", "PBEsol+U single point with band energies (8 atoms, 432 k-points, bands at 250 k-points, spin-polarised): 9 s on 16 vCPUs (AMD EPYC).", "PBEsol+U single point with band energies, 2 runs (8 atoms, 432 k-points, spin-polarised): 11 s (bands at 15 k-points) and 15 s (bands at 57 k-points) on 4 vCPUs (AMD EPYC).", "PBEsol+U DFPT permittivity and Born charges with their ground state (8 atoms, 6×6×6 k-mesh, further k-points of its own for the field's response, spin-polarised): 42 s on 16 vCPUs (AMD EPYC).", "phono3py and FourPhonon, phonon Boltzmann transport with three-phonon scattering and randomly sampled four-phonon processes, after a fit of force constants to given forces (8 atoms, 1,089 three-phonon q-points): 4.3 min on 16 vCPUs (AMD EPYC).", "Together these used 13 vCPU-hours."]}}